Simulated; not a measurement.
{"formula": "Rb2KUS4", "space_group": "P2/m", "property": "effective masses", "method": {"name": "r²SCAN+rVV10 without spin–orbit coupling or phonons, as the bare bands' conductivity masses, averaged over each edge's carriers at 300 K", "program": "The DFT code and BoltzTraP2 26.3.1"}, "notes": ["A carrier's mass is the harmonic mean over directions.", "The distance to the next band is the least at one k-point, among the states within 0.1 eV of the edge.", "The moments are held in their order, which a real crystal may have lost at 300 K. Another order, even of nearly the same energy, can halve or double a heavy mass.", "Values are capped at 50 mₑ. A heavier mass is only rough, and the interpolation's noise can make it far too light.", "In reality an actinide's 5f bands are much changed by spin–orbit coupling and by correlation, which are left out, so the figures for any edge that is made of them are only a rough guide.", "The remaining notes are on the crystal's structure and ground state.", "A partly filled 5f shell has several states in r²SCAN, and a calculation can end in one that is up to 0.1 eV per atom above the lowest, with another gap and another ranking of the magnetic orders.", "The ground state's moments on uranium are the spins alone, without the orbital moments that spin–orbit coupling brings. The real moments on uranium, and their order, may be quite different, or they may vanish.", "r²SCAN puts the filled 5f levels of uranium too high and the empty ones too low, so the real gap may be much wider than r²SCAN's.", "With spin–orbit coupling a gap in r²SCAN+rVV10 is usually too narrow, so it needn't be nearer the real one than the gap without.", "r²SCAN+rVV10 can choose the wrong magnetic order, or give one to a crystal that really has none."], "caution": "Some of these results are doubtful; see the notes after them.", "values": {"electron_mass_mₑ": 20, "electron_masses_by_direction_mₑ": {"along b": 8.1, "at 2° from [101]": 44, "along [10−1]": "over 50"}, "electron_density_of_states_mass_mₑ": 17, "effective_density_of_conduction_states_at_300_K_per_cm3": 1.8e+21, "distance_to_the_next_conduction_band_of_its_spin_eV": 0.0, "hole_mass_mₑ": "over 50", "hole_masses_by_direction_mₑ": {"along b": "over 50", "at 5° from the normal to the bc plane": "over 50", "at 5° from c": "over 50"}, "hole_density_of_states_mass_mₑ": 27, "effective_density_of_valence_states_at_300_K_per_cm3": 3.5e+21, "distance_to_the_next_valence_band_of_its_spin_eV": 0.15}, "structure": {"cell": {"a": 7.584, "b": 4.189, "c": 7.862, "beta": 108.01}, "sites": [["Rb", "1a", 0, 0, 0], ["Rb", "1e", 0.5, 0.5, 0], ["K", "1f", 0, 0.5, 0.5], ["U", "1g", 0.5, 0, 0.5], ["S", "2m", 0.2915, 0, 0.6959], ["S", "2n", 0.3021, 0.5, 0.3081]], "relaxed_in": "r²SCAN+rVV10", "starting_structure": "a calculated one from the Alexandria database"}, "ground_state": {"method": "r²SCAN+rVV10", "program": "dft", "energy_above_hull_meV_per_atom": 25, "magnetic_order": "antiferromagnetic"}, "notes_on_the_results": {"notes": ["Electrons: 8.06 mₑ along b, 43.6 at 2° from [101] and 630 along [10−1], with a harmonic mean of 20.2. Their density-of-states mass, with all bands and valleys, is 17.1 mₑ. At the edge's own wavevector, the next band of its spin lies 0.31 eV higher. Among the states within 0.1 eV of the edge, that vertical distance falls to zero.", "Holes: 360 mₑ along b, 6300 at 5° from the normal to the bc plane and 16000 at 5° from c, with a harmonic mean of 1000. Their density-of-states mass, with all bands and valleys, is 26.7 mₑ. At the edge's own wavevector, the next band of its spin lies 0.56 eV lower. Among the states within 0.1 eV of the edge, that vertical distance falls to about 0.15 eV.", "HSE06 puts a band edge in another valley, so the masses may differ from these.", "The gap of these bands, 1.14 eV, is well under HSE06's, 2.23, so their edges may be other states than the real ones, or have other shapes.", "The magnetic cell is twice as large as the crystal's primitive cell. That folds the bands, so the next band can be the same one, brought from another wavevector."], "on_the_method": {"known_error": "We have no test on magnets or on bands as narrow as its electrons' and holes', whose masses depend strongly on the functional, and whose real carriers often hop as small polarons."}}, "run_times": {"this_property": ["r²SCAN+rVV10 single point with band energies, 5 runs (16 atoms, 90 k-points, spin-polarised): from 16 s (bands at 40 k-points) to 2.0 min (bands at 320 k-points) on 16 vCPUs, summing to 5.8 min.", "BoltzTraP2, band interpolation and Boltzmann transport (16 atoms, 10 bands, 530 irreducible k-points): 5 s on 4 vCPUs (Intel Xeon).", "Together these used 93 vCPU-minutes."]}}